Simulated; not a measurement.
{"formula": "Ba5P2O2", "space_group": "Fmmm", "property": "relaxed structure and formation energy", "method": {"name": "r²SCAN+rVV10", "program": "dft"}, "notes": ["A learned potential took the relaxation's first steps, and DFT finished it. No distortion of lower symmetry was looked for, except any that an order of spins or orbitals brings, so the crystal may be unstable against one.", "The hull is built from a list of measured and predicted phases of these elements, in the same method. Most of those were relaxed by a learned potential and then loosely by DFT, which in a few left the potential's cell as it was.", "A label such as Ba1 counts that element's sites, in the structure's order.", "The formation energy is relative to bcc Ba, black P (measured enthalpies usually start from red P or else from white P, which lies higher) and O₂ molecules."], "caution": "Some of these results are doubtful; see the notes after them.", "values": {"formation_energy_eV_per_atom": -1.938, "energy_above_hull_meV_per_atom": 30, "cohesive_energy_eV_per_atom": 4.6, "band_gap_eV": 0.97, "gap_is_direct": false, "least_direct_gap_eV": 1.07, "density_g_per_cm3": 4.65, "volume_Å3_per_atom": 30.94, "magnetic_order": "none", "dimensions_of_bonding": 3, "is_polar": false, "nearest_neighbours_Å": {"Ba–O": 2.54, "Ba–P": 3.16}, "neighbours": {"Ba1 and Ba3": "2 O at 2.59 to 2.61 Å (165 to 180° apart) and 4 P at 3.38 to 3.49 Å [BaO₂P₄ octahedron, angles 80 to 113°]", "Ba2": "2 O at 2.57 Å (90° apart) and 2 P at 3.16 Å [BaO₂P₂, with angles of 90, 103 and 143°]", "Ba4": "2 O at 2.54 and 2.95 Å (147° apart) and 2 P at 3.33 Å [BaO₂P₂, with angles of 82, 91, 119 and 147°]", "P": "7 Ba at 3.16 to 3.49 Å", "O1": "6 Ba (2 at 2.59, 2 at 2.61 and 2 at 2.95 Å)", "O2": "4 Ba (2 at 2.54 and 2 at 2.57 Å)"}, "shortest_distances_of_other_pairs_Å": {"Ba–Ba": 3.64}, "lowest_mixture_of_other_formulas": [{"formula": "Ba4P2O", "space_group": "Cmce", "share_of_atoms": 0.778, "formation_energy_eV_per_atom": -1.722, "structure_is_from": "the Materials Project"}, {"formula": "BaO", "space_group": "Fm-3m", "share_of_atoms": 0.222, "formation_energy_eV_per_atom": -2.831, "structure_is_from": "the Materials Project"}], "energy_above_that_mixture_meV_per_atom": 30}, "structure": {"cell": {"a": 10.27, "b": 10.422, "c": 20.815}, "sites": [["Ba", "8f", 0.25, 0.25, 0.25], ["Ba", "8h", 0, 0.1746, 0], ["Ba", "8i", 0, 0, 0.2335], ["Ba", "16n", 0.2157, 0, 0.3905], ["P", "16m", 0, 0.2288, 0.3559], ["O", "8d", 0.25, 0, 0.25], ["O", "8g", 0.1763, 0, 0]], "relaxed_in": "r²SCAN+rVV10", "before_relaxation": {"source": "a calculated one from the Alexandria database", "space_group": "Fmmm", "cell": {"a": 10.534, "b": 10.694, "c": 20.694}, "sites": [["Ba", "8f", 0.25, 0.25, 0.25], ["Ba", "8h", 0, 0.1718, 0], ["Ba", "8i", 0, 0, 0.2311], ["Ba", "16n", 0.2072, 0, 0.3909], ["P", "16m", 0, 0.2226, 0.3554], ["O", "8d", 0.25, 0, 0.25], ["O", "8g", 0.1744, 0, 0]]}}, "notes_on_the_results": {"notes": ["Through its 2 to 4 P and 2 O, each Ba shares faces with 0 to 6 Ba, edges with 1 to 6 Ba, and corners with 10 to 16 Ba (Ba–O/P–Ba 89 to 180°).", "Another structure of this formula, one from Alexandria in space group Ima2, lies 10 meV per atom below the crystal. That structure has a formation energy of −1.948 eV per atom and 30.7 Å³ per atom, and is listed with 18 atoms in its primitive cell. On its own mesh of k-points, that structure's gap is 1.4 eV in r²SCAN+rVV10.", "No moments survive from a start with parallel spins.", "The band gap is indirect, from the zone-boundary point k = (0, 0, 1) to Γ. The least direct gap lies at Γ. Here k is in the reciprocal axes of the conventional cell.", "At its size, the gap in r²SCAN+rVV10 is typically 20 to 40% too narrow, by our tests, and can be under half the real one."], "on_the_method": {"known_error": "On compounds with a large volume per atom in our tests, it missed measured formation enthalpies by 0.06 eV per atom and volumes by 1.7% on average. Its competing phases and elements may have used any of our builds. Put on one zero, their energies agreed within 0.13 meV per atom in nine of ten, but about one magnetic run in fifty ended in another state."}}, "run_times": {"relaxation_and_ground_state": ["The learned potential PET-MAD, first guess at the structure, which DFT may not use (18 atoms): 12 s on 4 vCPUs (AMD EPYC).", "r²SCAN+rVV10 single point, 2 runs (18 atoms): 10 s (32 k-points, spin-polarised) and 10 s (75 k-points) on 16 vCPUs (AMD EPYC).", "r²SCAN+rVV10 relaxation (18 atoms, 32 k-points, 6 steps): 12 s on 16 vCPUs (AMD EPYC).", "r²SCAN+rVV10 single point with band energies, 2 runs (18 atoms, 45 k-points): 12 s (bands at 31 k-points) and 19 s (bands at 75 k-points) on 16 vCPUs (AMD EPYC).", "Together these used 18 vCPU-minutes."]}}